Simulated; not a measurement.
{"material": "amorphous Si₆₃Mg₃₇ oxide", "nominal_atomic_percent": {"Mg": 14.07, "O": 61.98, "Si": 23.95}, "how_its_cells_were_made": "The learned potential PET-MAD-S 1.6 cooled 6 melts of about 100 atoms (starting temperature 3800 to 4200 K) at 84 to 92 K/ps, with its pressure corrected to DFT's, to 45% of their starting temperature, and then to 300 K in a few ps. VASP, in r²SCAN+rVV10 without spin, then relaxed each glass's atoms and volume at 0 K. Springs kept the hot anions from pairing. So fast a quench leaves more disorder than a real glass has, and the composition may really crystallise or unmix.", "cell": "Number 5 of 6. One cell's values scatter about the glass's.", "atoms_in_the_cell": {"Mg": 14, "O": 62, "Si": 24}, "structure": {"method": "A learned potential's quench, last relaxed in r²SCAN+rVV10 by our DFT code.", "cubic_cell_side_angstrom": 10.981, "positions_angstrom": {"Mg": [[6.29, 10.39, 9.98], [10.08, 8.08, 10.62], [5.74, 7.41, 8.72], [5.32, 7.4, 5.88], [2.18, 10.88, 6.24], [8.66, 7.68, 4.77], [8.79, 10.05, 3.19], [8.42, 1.65, 4.45], [10.68, 7.2, 7.9], [5.45, 0.06, 5.62], [2.77, 7.8, 4.36], [4.14, 4.69, 7.98], [2.11, 9.32, 1.27], [2.68, 6.45, 9.82]], "O": [[8.58, 4.18, 10.23], [2.38, 4.57, 9.14], [6.35, 9.53, 6.38], [10.18, 6.76, 6.05], [3.88, 0.64, 6.7], [7.28, 8.82, 3.61], [8.36, 4.94, 1.7], [1.26, 2.08, 2.72], [3.69, 1.57, 3.69], [5.24, 0.65, 9.02], [7.02, 4.02, 6.0], [2.49, 4.24, 6.41], [7.77, 10.73, 8.44], [4.7, 8.23, 4.23], [10.43, 1.45, 1.06], [8.3, 5.33, 7.8], [0.64, 0.2, 9.85], [10.93, 4.13, 5.72], [1.63, 2.0, 5.34], [7.45, 2.44, 8.13], [1.75, 7.19, 8.13], [5.44, 8.65, 10.21], [6.73, 1.52, 5.71], [10.67, 8.92, 8.94], [2.31, 8.89, 5.96], [9.84, 0.06, 4.65], [10.46, 6.67, 1.54], [3.13, 7.93, 0.25], [9.77, 6.49, 9.56], [3.15, 10.78, 1.85], [5.47, 1.24, 1.67], [9.01, 9.42, 6.5], [0.33, 10.68, 7.06], [5.21, 10.62, 3.7], [1.57, 8.11, 2.83], [5.32, 6.63, 1.02], [0.8, 2.77, 7.79], [1.37, 6.03, 4.73], [7.8, 2.38, 1.05], [9.85, 5.6, 3.79], [5.22, 9.02, 1.78], [5.02, 2.86, 7.44], [4.57, 5.78, 9.69], [9.92, 8.46, 3.42], [3.0, 2.05, 8.86], [9.26, 1.14, 6.89], [2.72, 3.97, 3.87], [5.7, 5.81, 7.37], [10.87, 4.08, 1.71], [4.22, 7.98, 7.56], [7.42, 10.8, 0.47], [3.85, 6.14, 5.19], [6.16, 4.21, 0.38], [0.81, 2.73, 10.32], [9.71, 2.63, 3.46], [7.51, 8.14, 8.3], [7.08, 6.23, 10.02], [2.25, 9.75, 8.36], [9.45, 1.51, 9.56], [7.26, 6.66, 5.58], [7.72, 0.64, 2.96], [0.08, 9.04, 1.01]], "Si": [[8.48, 1.23, 8.32], [5.74, 5.65, 10.81], [10.8, 5.64, 5.11], [4.33, 0.53, 2.58], [1.15, 3.25, 6.33], [0.04, 8.06, 2.33], [4.28, 1.43, 8.08], [8.46, 5.58, 9.39], [10.73, 2.53, 2.29], [2.72, 5.1, 5.02], [7.58, 9.41, 7.38], [10.78, 1.47, 10.47], [9.88, 10.78, 6.2], [5.71, 9.06, 3.33], [4.73, 8.1, 0.55], [2.33, 2.4, 3.84], [1.79, 3.1, 9.09], [7.74, 3.88, 0.61], [6.55, 2.69, 6.78], [7.13, 5.5, 6.67], [9.88, 5.26, 2.18], [7.1, 0.97, 1.52], [2.68, 8.37, 7.47], [0.69, 10.12, 8.64]]}}, "density": {"method": "The volume that VASP's r²SCAN+rVV10 gave after the learned potential's quench.", "known_error": "It was 4% from the measured density (root mean square) in 45 oxide glasses and dense films.", "g_per_cm3": 2.52}, "thermal_conductivity": {"method": "Calculated by the harmonic theory of Allen and Feldman, in r²SCAN+rVV10 without spin, by our plane-wave PAW DFT code. That relaxed the cell's atoms again at its volume, to 0.003 eV/Å, and found its force constants by perturbation theory, at 500 eV and Γ. They were interpolated to 4×4×4 wavevectors, with the long-ranged forces of the Born charges. A mode's diffusivity sums its couplings to the others by the heat flux, and we gave that sum's delta function a Gaussian's standard deviation of 1.4 meV, which is four spacings of the lower half of the modes. The modes have Bose–Einstein statistics, and the structure is frozen at every temperature. Anharmonicity, the long free paths of sound waves, any electrons' heat and a film's interfaces are left out.", "known_error": "It usually reads low, and it failed its check on films. For about 55 bulk oxide glasses at room temperature, it gave a median 0.8 of the measured value, and 0.65 to 1.1 for eight in ten. About a quarter of those were measured as diffusivities, which we multiplied by our own heat capacities. For 19 oxide and nitride films the median was 0.8 too, but that range was 0.5 to 1.6, and it predicted the changes between one laboratory's films no better than assuming none. In–Zn and In–Ga–Zn oxides read 0.45 to 0.75, and no oxide of Hf or Zr could be checked. Other temperatures are nearly unchecked, and the cold values can be much lower still, as Si₃N₄'s was at 100 K.", "at_300_k_w_per_m_k": 0.954, "along_x_y_and_z_at_300_k_w_per_m_k": [0.97, 0.984, 0.907], "by_temperature_w_per_m_k": {"100 K": 0.467, "150 K": 0.661, "200 K": 0.794, "250 K": 0.887, "300 K": 0.954, "400 K": 1.04, "500 K": 1.1, "600 K": 1.13}}, "dielectric_response": {"method": "Perturbation theory in r²SCAN+rVV10 by our DFT code, on a shifted 2×2×2 mesh, with the ions' part from the harmonic modes at Γ. One soft mode can dominate that part in a cell.", "known_error": "These weren't themselves checked against measurements. In 356 oxide cells both constants were a median 2% above those of a method in VASP, whose static constant erred by about 25% against measured oxides. That one was 1.6 to 1.8 times too high for five of nine films with much La or Zr, and only 0.4 to 0.6 of the four highest measured constants, those of Nb₂O₅, SrTa₂O₆, LaLuO₃ and a bismuth borate.", "electronic_dielectric_constant": 2.37, "static_dielectric_constant": 5.8, "mean_born_charges_e": {"Mg": 2.03, "O": -1.64, "Si": 3.05}}, "run_times": ["r²SCAN+rVV10 relaxation, perturbation theory with a field and Allen–Feldman sums in our DFT code (100 atoms): 449 s on 16 vCPUs (AMD EPYC)."]}